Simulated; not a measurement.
{"title": "the first reaction of F₂ near the Si–Si back bond of (*Si)SiF₃, on Si(111), with one H on each top Si atom (after 2 HF)", "sort": "an etchant's first reaction at a bond", "process": "chemical etching, by neutral molecules or atoms in a vacuum, with no ions, light or solvent", "equation": "the surface + F₂(g) → F (on a further H69) + F (on a further Si52), with the surface's Si52–H69 parted, which frees HF", "notation": "A star marks an atom that is bound to the rest of the solid, a dot a dangling bond, and (g) one molecule or atom in the gas.", "surface": "Si(111), with one H on each top Si atom. On the reacting Si atom, F took the place of H. The surface had already been through (*Si)₃SiF + HF(g) → (*Si)₂SiF₂ + *SiH. Then came (*Si)₂SiF₂ + HF(g) → (*Si)SiF₃ + *SiH. Each earlier step gave the lowest such product that a search found, whatever its barrier.", "molecules": ["F₂, fluorine"], "method": {"slab": "The slab was cut from the bulk crystal, with 3 bilayers and an H-capped back. The lowest bilayer and its H are held. For this record DFT relaxed all but the 27 held atoms of the slab's 76 (Si₅₄H₁₉F₃), in a periodic cell of 11.53 by 11.53 Å at 120° (1.15 nm²) that is 27.5 Å high.", "dft": "Plane-wave PAW DFT, with a cutoff of 570 eV (around which the plane waves fade out), a 2×2 mesh of k-points shifted from Γ by 0.5 and 0.5 of a step, Gaussian smearing of 0.01 eV and a dipole correction. Each gas is one molecule in a box, at the same cutoff. Structures were converged on r²SCAN+rVV10's own forces, to 0.03 eV/Å unless a doubt says otherwise, by our optimiser, in which a learned potential only chooses the next point. Each energy is then a single point with a search for lower electronic states, magnetic ones included. The values in HSE06-D3(BJ), rev-vdW-DF2 and RPBE are such single points on r²SCAN+rVV10's structures, and not those methods' own minima or saddles. RPBE has no dispersion term, so can put a state that dispersion binds, as it does a large adsorbed molecule, far too high.", "search": "Paths were searched with the potential PET-MAD (PET-MAD-S 1.6, learned from r²SCAN without spin), with D3(BJ) added. From 3 choices of reacting atoms it relaxed 144 poses with the bonds half made, tried to climb from 26 of them to saddles, and drove the bonds from 10 other starts, and found 10 paths, repeats included. The choices were of these sorts: end on; side on. One of the lowest paths was then tried in DFT. A lower path, or another reaction altogether, may exist. Any barrier between the gas and the path's start wasn't searched for in DFT. Beside those counts, a second search from 40 new starts, with another learned potential, offered DFT no further path. Paths that begin after some other reaction were refused.", "clusters": "A value “on a cluster” is the slab's in HSE06-D3(BJ), plus the named method's less HSE06-D3(BJ)'s on H17F5Si9, which is cut from each structure around the reacting atoms, with H on its 13 cut bonds. A gas is its own cluster. Those runs are the DFT code's, all-electron and scalar-relativistic, with the functionals in x2c-TZVPPall with added diffuse functions, and with no counterpoise correction. Whatever the cluster leaves out, such as most of a molecule's binding by dispersion, stays the hybrid's. As a test of the cut, the change from r²SCAN+rVV10 to HSE06-D3(BJ) in the reaction energy differs by 0.02 eV between cluster and slab, or 0% of that value.", "zero_point_terms": "They are harmonic, from the vibrations of 14 atoms at and around the reacting bonds, with all the others held.", "warnings": "The optimiser's points go through the program's interface for dynamics, which can warn of a trajectory's energy whenever the search jumps to an unrelated structure. A real change of electronic state at a given structure shows against its single point, and is then listed as a doubt."}, "known_errors": ["Where 17 saddles from the same search were set against experiments, mostly for small molecules on silicon and metals, r²SCAN+rVV10's energy from the gas was off by 0.38 eV on average (70% of their mean size), and too low in 16. Against seven measured activation energies of eliminations from silanes, halodisilanes and germanes in the gas, r²SCAN+rVV10 with zero-point terms was off by 0.18 eV on average (8%), and missed our mark on the changes between like reactions (0.28 eV off, or about 100% of their mean size). On those molecules ωB97M-V (7%) and CCSD(T) (5%) met our marks. The highest step of one atom's removal didn't predict the measured activation energies of eight whole etches of Si and SiO₂, and missed our mark. Three of those, all by halogens or their atoms, had a stage for which no path to a stable product was found, and the other five were off by 0.8 eV on average (about 80%).", "In a random 44 steps with a whole barrier, a harder search from another seed moved that by a mean 0.04 eV (3%), and lowered no highest saddle by over 0.05 eV, but in two it found only a barrier 0.3 or 0.5 eV (5 or 48%) higher. Of eight with a partial or stray path, it lowered one by 1.05 eV (75% of those barriers' mean). Of 11 with no barrier, it gave a saddle in one. ", "Energies are electronic ones, extrapolated to no smearing, with no zero-point, thermal or entropy terms and no spin–orbit coupling. They hold for this slab and coverage, and the slab's size wasn't varied for this case.", "A surface that earlier steps prepared may not be in its lowest form. ", "Only this bond was searched, so the etchant may react more easily at another. "], "doubts": ["Some of these results are doubtful; see the notes after them."], "reacting_bonds": {"mechanism_searched": "A search for the cleavage of just this bond found no path from the whole etchant and surface. So this one asked only for one F–F bond's parting beside it, and the equation tells what followed.", "how_the_search_began": "side on", "bonds_to_break": ["F77–F78"], "pairs_that_the_search_drew_together": ["Si46–F77", "Si45–F78"], "bonds_free_to_break_or_stay": ["Si46–Si45"]}, "outcome": "No barrier was found along this path. DFT followed it downhill to the reacted state. It starts 0.08 eV below the reactants apart, with the gas's nearest atom 2.6 Å from one of the surface's.", "values": [{"quantity": "barrier from the path's start to its end", "definition": "No saddle was found, in r²SCAN+rVV10. The other methods didn't test that.", "eV": {"r²SCAN+rVV10": 0.0}}, {"quantity": "reaction energy", "definition": "The energy of the path's end less that of the reactants apart. It's negative where the step releases energy. The product is the minimum in which this path ends, and may not be the lowest.", "eV": {"r²SCAN+rVV10": -6.9, "HSE06-D3(BJ)": -6.88, "rev-vdW-DF2": -6.62, "RPBE": -6.3, "ωB97M-V on a cluster": -6.96}, "agreement": "The slab's 3 methods with dispersion agree on the sign, and span 0.28 eV, or 4% of r²SCAN+rVV10's value. RPBE, without dispersion, has the same sign as r²SCAN+rVV10.", "zero_point_term_to_add_eV": {"r²SCAN+rVV10": 0.11}}], "states": {"about": "All of these are r²SCAN+rVV10's, unless a key names another method. An atom's number is its place in the cell, and a bonded neighbour is any atom within about 1.3 times the sum of the covalent radii, which at a saddle can be a mere contact. Energies count from the surface before the step, with any arriving gas far away. Stiff vibrations are the harmonic ones above 1300 cm⁻¹, of the atoms around the reacting bonds alone. Bader's charges are left out where their basins were doubtful, and on a slab with covalent bonds between like atoms, where their signs can mislead. Löwdin's are on another scale, and are too positive by the electrons that their orbitals miss, as their mean shows. A slab's gap and edges are those of the whole thin slab at its k-points, surface states and underside included, so they aren't the material's own. Those points omit Γ, so they can overstate even the slab's gap, and serve only to compare states. Where a molecule has no bound empty level, its LUMO is a state of its box. The dipole is the whole cell's, and is positive where its positive end is on top.", "in_order": [{"state": "the surface before the step", "is": "a minimum", "lengths_Å": {"Si46–Si45": 2.35}, "stiff_vibrations_per_cm": [2158, 2166, 2176], "bonded_neighbours_Å": {"Si45": "Si54 2.34, Si48 2.35, Si46 2.35, Si30 2.44", "Si46": "F75 1.59, F72 1.59, F73 1.59, Si45 2.35"}, "loewdin_charges_e": {"Si45": -0.07, "Si46": 1.66, "mean of all atoms": 0.04}, "gap_eV": {"r²SCAN+rVV10": 1.47, "HSE06-D3(BJ)": 1.9}, "band_edges_from_the_vacuum_eV": {"r²SCAN+rVV10": {"highest_filled": -5.45, "lowest_empty": -3.98}, "HSE06-D3(BJ)": {"highest_filled": -5.71, "lowest_empty": -3.81}}, "dipole_e_Å": -0.25}, {"state": "the arriving gas", "is": "a molecule of F₂", "lengths_Å": {"F77–F78": 1.4}, "bonded_neighbours_Å": {"F77": "F78 1.40", "F78": "F77 1.40"}, "loewdin_charges_e": {"F77": 0.02, "F78": 0.02, "mean of all atoms": 0.02}, "homo_lumo_gap_eV": {"r²SCAN+rVV10": 4.73, "HSE06-D3(BJ)": 7.19}}, {"state": "the path's start", "is": "no minimum, but the point from which DFT's free relaxation began, as the potential's search placed it", "energy_eV": -0.08, "lengths_Å": {"F77–F78": 1.41, "Si46–F77": 6.38, "Si45–F78": 6.47, "Si46–Si45": 2.35}}, {"state": "the path's end", "is": "a minimum", "energy_eV": -6.9, "lengths_Å": {"F77–F78": 2.68, "Si46–F77": 4.12, "Si45–F78": 6.47, "Si46–Si45": 2.35}, "stiff_vibrations_per_cm": [2165, 2179, 3901], "bonded_neighbours_Å": {"Si45": "Si54 2.34, Si48 2.35, Si46 2.35, Si30 2.44", "Si46": "F72 1.58, F73 1.58, F75 1.59, Si45 2.35", "F77": "Si52 1.64", "F78": "H69 0.93"}, "loewdin_charges_e": {"Si45": -0.07, "Si46": 1.67, "F77": -0.47, "F78": -0.47, "mean of all atoms": 0.04}, "gap_eV": {"r²SCAN+rVV10": 1.46, "HSE06-D3(BJ)": 1.89}, "dipole_e_Å": -0.59, "other_bonds_since_the_reactants": "Si52–F77 and H69–F78 formed, and Si52–H69 parted"}]}, "structures": {"about": "Positions in Å of the reacting groups and the atoms that hold them, with the vacuum along +z. The minima and saddles are r²SCAN+rVV10's. The slab is periodic in its plane, so two bonded atoms may be printed a cell apart.", "the path's start": "Si30 3.84 2.30 11.56; Si45 3.85 2.07 14.00; Si46 3.92 3.26 16.03; Si48 5.83 0.95 14.56; Si52 -0.03 4.37 14.52; Si54 1.86 0.96 14.55; H69 -0.05 4.41 16.01; F72 3.70 2.13 17.11; F73 5.31 3.91 16.44; F75 2.83 4.36 16.37; F77 -1.59 2.57 19.18; F78 -1.12 3.17 17.99", "the path's end": "Si30 3.85 2.30 11.56; Si45 3.85 2.07 14.00; Si46 3.90 3.27 16.02; Si48 5.83 0.96 14.56; Si52 -0.03 4.37 14.46; Si54 1.87 0.95 14.55; H69 0.55 5.51 17.31; F72 3.71 2.13 17.11; F73 5.26 3.97 16.43; F75 2.76 4.32 16.35; F77 -0.07 4.37 16.09; F78 0.73 6.28 17.80"}, "notes_on_the_results": {"doubts": ["By the path's end, Si52–H69 parted too. The search didn't ask for that, and the energies include it."]}, "run_times": ["r²SCAN+rVV10 relaxation, with the learned potential PET-MAD choosing the steps, 15 runs (72 to 78 atoms): 26 to 620 s each on 16 vCPUs (AMD EPYC, Intel Xeon).", "r²SCAN+rVV10 single point, with a search for lower electronic states, 17 runs (72 to 78 atoms): 39 to 206 s each on 16 vCPUs (AMD EPYC, Intel Xeon).", "search for the lowest product with the learned potential PET-MAD and D3(BJ), 3 runs (74 to 78 atoms): 104 to 186 s each on 16 vCPUs (AMD EPYC, Intel Xeon).", "r²SCAN+rVV10 relaxation of a molecule in the DFT code, with the learned potential PET-MAD choosing the steps, 4 runs (2 to 5 atoms): 11 to 25 s each on 8 vCPUs (AMD EPYC).", "r²SCAN+rVV10 single point of a molecule in the DFT code, with a search for lower electronic states, 4 runs (2 to 5 atoms): 17 to 21 s each on 8 vCPUs (AMD EPYC).", "relaxations with the learned potential PET-MAD and D3(BJ) (76 atoms): 205 s on 8 vCPUs (AMD EPYC).", "search for the step's paths with the learned potential PET-MAD and D3(BJ), 2 runs (78 atoms): 3,271 to 3,992 s each on 16 vCPUs (AMD EPYC).", "starts for a second search with the learned potential PET-MAD and D3(BJ), 2 runs (78 atoms): 255 to 462 s each on 8 vCPUs (AMD EPYC).", "searches for saddles and their ends with a learned potential, and not DFT, 2 runs (78 atoms): 70 to 259 s each on one shared H100.", "single points on a second search's paths with the learned potential PET-MAD and D3(BJ) (78 atoms): 232 s on 4 vCPUs (AMD EPYC).", "r²SCAN+rVV10 search for saddles and their ends in the DFT code, with the learned potential PET-MAD choosing the steps, 2 runs (78 atoms): 503 to 8,290 s each on 16 vCPUs (Intel Xeon).", "first guesses at the step's saddles with the learned potential PET-MAD and D3(BJ) (78 atoms): 229 s on 16 vCPUs (Intel Xeon).", "relaxations with a learned potential, and not DFT (73 atoms): 15 s on one shared H100.", "checks of the proposed structures with the learned potential PET-MAD and D3(BJ) (78 atoms): 32 s on 8 vCPUs (AMD EPYC).", "rev-vdW-DF2 single point of a molecule in the DFT code, with a search for lower electronic states, 2 runs (2 to 5 atoms): 8 to 17 s each on 8 vCPUs (AMD EPYC).", "RPBE single point of a molecule in the DFT code, with a search for lower electronic states, 2 runs (2 to 5 atoms): 5 to 10 s each on 8 vCPUs (AMD EPYC).", "HSE06-D3(BJ) single point of a molecule in the DFT code, with a search for lower electronic states, 2 runs (2 to 5 atoms): 14 to 16 s each on 8 vCPUs (AMD EPYC).", "ωB97M-V single point of a molecule in the DFT code, with a search for lower electronic states, 2 runs (2 to 5 atoms): 33 to 40 s each on 8 vCPUs (AMD EPYC).", "rev-vdW-DF2 single point, with a search for lower electronic states, 3 runs (73 to 76 atoms): 43 to 55 s each on 16 vCPUs (AMD EPYC).", "RPBE single point, with a search for lower electronic states, 3 runs (73 to 76 atoms): 30 to 42 s each on 16 vCPUs (AMD EPYC, Intel Xeon).", "HSE06-D3(BJ) single point, with a search for lower electronic states, 3 runs (73 to 76 atoms): 16 to 18 s each on one H200.", "ωB97M-V single point, with a search for lower electronic states, 2 runs (73 to 76 atoms): 38 s each on one H200.", "r²SCAN+rVV10 force constants by finite differences in the DFT code, 5 runs (73 to 78 atoms): 385 to 1,255 s each on 16 vCPUs (AMD EPYC, Intel Xeon 6975P-C).", "r²SCAN+rVV10 force constants by finite differences in the DFT code, 2 runs (2 to 5 atoms): 20 to 86 s each on 8 vCPUs (AMD EPYC).", "rev-vdW-DF2 single points on 2 structures in the DFT code, with a search for lower electronic states (78 atoms): 261 s on 16 vCPUs (Intel Xeon).", "RPBE single points on 2 structures in the DFT code, with a search for lower electronic states (78 atoms): 114 s on 16 vCPUs (Intel Xeon).", "HSE06-D3(BJ) single points on 2 structures in the DFT code, with a search for lower electronic states (78 atoms): 27 s on one H200.", "single points of a molecule or a capped cluster in HSE06-D3(BJ), ωB97M-V, r²SCAN+rVV10, in a triple-zeta basis, in the DFT code, 4 runs (2 to 31 atoms): 4 to 63 s each on 8 vCPUs (AMD EPYC, Intel Xeon).", "search for open lines to the bond with the learned potential PET-MAD and D3(BJ) (78 atoms): 439 s on 16 vCPUs (AMD EPYC)."]}